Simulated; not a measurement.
{"series": "Ions by the loss of Me-amd from Rh(Me-amd)(C2H4)ₙ, in the gas", "what_changes": "the number of C2H4 ligands, n", "about": "These values are gathered from the members' own records, and the series may have further members that aren't given here. A pair of members is compared in the methods that have both. The methods disagree on it if two put it in opposite orders, each by more than any stated margin, and it's otherwise too close to tell if one is within that margin. Signs are counted likewise. A percentage is null where the mean size is within the margin. Agreement between methods doesn't show that they're right.", "quantities": [{"quantity": "the threshold at 0 K of dissociative attachment, with the electron on what is lost, in eV", "methods_and_checks": ["A threshold is the least energy that an electron has to bring for the parts at rest, with no barrier or resonance calculated, and a negative one means that the step gives out energy. Single points in PySCF, in a triple-zeta basis with diffuse functions (quadruple zeta for CCSD(T)), on ωB97X-D3(BJ) structures, with a shared spin–orbit shift and, unless the value is vertical, zero-point energy. A member may never have been made. Each ion has the lowest form that any start reached. Other isomers weren't searched for, and may lie lower. Thresholds of attachment aren't checked against measurements."], "members": [{"member": "e⁻ + Rh(Me-amd) → Rh + Me-amd⁻", "note": "The triplet of Rh(Me-amd) lies too close to its singlet to be sure of its spin. In the reference determinant of CCSD(T), Rh(Me-amd) is a mixture of spins (⟨S²⟩ is 0.49, against 0.00 for a pure singlet), which makes CCSD(T) and B2GP-PLYP-D3(BJ) less sure. Its own record has more doubts.", "ωB97M-V": 1.33, "PBE0-D3(BJ)": 1.17, "r²SCAN-D4": 1.25, "B2GP-PLYP-D3(BJ)": 1.2, "CCSD(T)": 1.28}, {"member": "e⁻ + Rh(Me-amd)(C2H4) → Rh(C2H4) + Me-amd⁻", "ωB97M-V": 1.36, "PBE0-D3(BJ)": 1.45, "r²SCAN-D4": 1.6, "B2GP-PLYP-D3(BJ)": 1.58}, {"member": "e⁻ + Rh(Me-amd)(C2H4)2 → Rh(C2H4)2 + Me-amd⁻", "ωB97M-V": 1.47, "PBE0-D3(BJ)": 1.56, "r²SCAN-D4": 1.72, "B2GP-PLYP-D3(BJ)": 1.82}], "agreement": {"margin": 0.05, "all methods": {"on_each_member's_sign": {"agree": 3, "disagree": 0}, "on_each_pair's_order": {"agree": 2, "disagree": 0, "too_close_to_tell": 1}}, "PBE0-D3(BJ) against ωB97M-V": {"on_each_member's_sign": {"agree": 3, "disagree": 0}, "on_each_pair's_order": {"agree": 2, "disagree": 0, "too_close_to_tell": 1}, "mean_difference": 0.00667, "mean_absolute_difference_as_percent_of_the_mean_size": 8.2, "mean_absolute_difference_in_changes_between_members_as_percent_of_their_mean_size": 178.6}, "r²SCAN-D4 against ωB97M-V": {"on_each_member's_sign": {"agree": 3, "disagree": 0}, "on_each_pair's_order": {"agree": 2, "disagree": 0, "too_close_to_tell": 1}, "mean_difference": 0.137, "mean_absolute_difference_as_percent_of_the_mean_size": 13.7, "mean_absolute_difference_in_changes_between_members_as_percent_of_their_mean_size": 235.7}, "B2GP-PLYP-D3(BJ) against ωB97M-V": {"on_each_member's_sign": {"agree": 3, "disagree": 0}, "on_each_pair's_order": {"agree": 2, "disagree": 0, "too_close_to_tell": 1}, "mean_difference": 0.147, "mean_absolute_difference_as_percent_of_the_mean_size": 16.8, "mean_absolute_difference_in_changes_between_members_as_percent_of_their_mean_size": 342.9}}}, {"quantity": "the threshold at 0 K of dissociative ionisation, in eV", "methods_and_checks": ["A threshold is the least energy that an electron has to bring for the parts at rest, with no barrier or resonance calculated, and a negative one means that the step gives out energy. Single points in PySCF, in a triple-zeta basis with diffuse functions (quadruple zeta for CCSD(T)), on ωB97X-D3(BJ) structures, with a shared spin–orbit shift and, unless the value is vertical, zero-point energy. A member may never have been made. Each ion has the lowest form that any start reached. Other isomers weren't searched for, and may lie lower. The check that follows covers only the members that are marked as within it. On 16 measured thresholds of dissociative ionisation (of halomethanes, three hydrides and three carbonyls), ωB97M-V is off by a mean of 0.25 eV (2.1%), which passes the limit of 3% that was set beforehand, as do its trends."], "members": [{"member": "e⁻ + Rh(Me-amd) → Rh⁺ + Me-amd + 2 e⁻", "note": "ωB97M-V is 0.35 eV from CCSD(T) for this value, so the main value is unsure. CCSD(T) is unsure, since its triples move it by 0.64 eV for this value. Its own record has more doubts.", "ωB97M-V": 10.12, "PBE0-D3(BJ)": 10.27, "r²SCAN-D4": 10.52, "B2GP-PLYP-D3(BJ)": 10.38, "CCSD(T)": 10.47}, {"member": "e⁻ + Rh(Me-amd)(C2H4) → Rh(C2H4)⁺ + Me-amd + 2 e⁻", "ωB97M-V": 10.07, "PBE0-D3(BJ)": 10.12, "r²SCAN-D4": 10.33, "B2GP-PLYP-D3(BJ)": 10.56}, {"member": "e⁻ + Rh(Me-amd)(C2H4)2 → Rh(C2H4)2⁺ + Me-amd + 2 e⁻", "note": "The methods disagree on the spin of Rh(C2H4)2⁺: the triplet is lower in ωB97M-V, by up to 0.07 eV. The relaxed Rh(C2H4)2⁺ is taken as the singlet in every method.", "ωB97M-V": 10.11, "PBE0-D3(BJ)": 10.01, "r²SCAN-D4": 10.09, "B2GP-PLYP-D3(BJ)": 10.45}], "agreement": {"margin": 0.05, "all methods": {"on_each_member's_sign": {"agree": 3, "disagree": 0}, "on_each_pair's_order": {"agree": 0, "disagree": 2, "too_close_to_tell": 1}}, "PBE0-D3(BJ) against ωB97M-V": {"on_each_member's_sign": {"agree": 3, "disagree": 0}, "on_each_pair's_order": {"agree": 0, "disagree": 0, "too_close_to_tell": 3}, "mean_difference": 0.0333, "mean_absolute_difference_as_percent_of_the_mean_size": 1.0, "mean_absolute_difference_in_changes_between_members_as_percent_of_their_mean_size": null}, "r²SCAN-D4 against ωB97M-V": {"on_each_member's_sign": {"agree": 3, "disagree": 0}, "on_each_pair's_order": {"agree": 0, "disagree": 0, "too_close_to_tell": 3}, "mean_difference": 0.213, "mean_absolute_difference_as_percent_of_the_mean_size": 2.2, "mean_absolute_difference_in_changes_between_members_as_percent_of_their_mean_size": null}, "B2GP-PLYP-D3(BJ) against ωB97M-V": {"on_each_member's_sign": {"agree": 3, "disagree": 0}, "on_each_pair's_order": {"agree": 0, "disagree": 0, "too_close_to_tell": 3}, "mean_difference": 0.363, "mean_absolute_difference_as_percent_of_the_mean_size": 3.6, "mean_absolute_difference_in_changes_between_members_as_percent_of_their_mean_size": null}}}, {"quantity": "the threshold at 0 K of dissociative attachment, with the electron on what remains, in eV", "methods_and_checks": ["A threshold is the least energy that an electron has to bring for the parts at rest, with no barrier or resonance calculated, and a negative one means that the step gives out energy. Single points in PySCF, in a triple-zeta basis with diffuse functions (quadruple zeta for CCSD(T)), on ωB97X-D3(BJ) structures, with a shared spin–orbit shift and, unless the value is vertical, zero-point energy. A member may never have been made. Each ion has the lowest form that any start reached. Other isomers weren't searched for, and may lie lower. Thresholds of attachment aren't checked against measurements."], "members": [{"member": "e⁻ + Rh(Me-amd) → Rh⁻ + Me-amd", "note": "The triplet of Rh(Me-amd) lies too close to its singlet to be sure of its spin. In the reference determinant of CCSD(T), Rh(Me-amd) is a mixture of spins (⟨S²⟩ is 0.49, against 0.00 for a pure singlet), which makes CCSD(T) and B2GP-PLYP-D3(BJ) less sure. Its own record has more doubts.", "ωB97M-V": 2.01, "PBE0-D3(BJ)": 1.83, "r²SCAN-D4": 1.8, "B2GP-PLYP-D3(BJ)": 2.01, "CCSD(T)": 1.9}, {"member": "e⁻ + Rh(Me-amd)(C2H4) → Rh(C2H4)⁻ + Me-amd", "note": "In ωB97M-V, Rh(C2H4)⁻ is a mixture of spins (⟨S²⟩ is 0.53, against 0.00 for a pure singlet), and no energy is corrected for that.", "ωB97M-V": 2.75, "PBE0-D3(BJ)": 2.56, "r²SCAN-D4": 2.5, "B2GP-PLYP-D3(BJ)": 3.07}, {"member": "e⁻ + Rh(Me-amd)(C2H4)2 → Rh(C2H4)2⁻ + Me-amd", "ωB97M-V": 2.25, "PBE0-D3(BJ)": 2.14, "r²SCAN-D4": 2.13, "B2GP-PLYP-D3(BJ)": 2.29}], "agreement": {"margin": 0.05, "all methods": {"on_each_member's_sign": {"agree": 3, "disagree": 0}, "on_each_pair's_order": {"agree": 3, "disagree": 0}}, "PBE0-D3(BJ) against ωB97M-V": {"on_each_member's_sign": {"agree": 3, "disagree": 0}, "on_each_pair's_order": {"agree": 3, "disagree": 0}, "mean_difference": -0.16, "mean_absolute_difference_as_percent_of_the_mean_size": 6.8, "mean_absolute_difference_in_changes_between_members_as_percent_of_their_mean_size": 10.8}, "r²SCAN-D4 against ωB97M-V": {"on_each_member's_sign": {"agree": 3, "disagree": 0}, "on_each_pair's_order": {"agree": 3, "disagree": 0}, "mean_difference": -0.193, "mean_absolute_difference_as_percent_of_the_mean_size": 8.3, "mean_absolute_difference_in_changes_between_members_as_percent_of_their_mean_size": 17.6}, "B2GP-PLYP-D3(BJ) against ωB97M-V": {"on_each_member's_sign": {"agree": 3, "disagree": 0}, "on_each_pair's_order": {"agree": 3, "disagree": 0}, "mean_difference": 0.12, "mean_absolute_difference_as_percent_of_the_mean_size": 5.1, "mean_absolute_difference_in_changes_between_members_as_percent_of_their_mean_size": 43.2}}}]}